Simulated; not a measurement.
{"title": "First ligand exchange, on θ-TaN(0001), with a full layer of NH in the places of the next N: Ta(NtBu)(NEt₂)₃ binds at N–H and loses NEt₂ as HNEt₂", "sort": "first ligand exchange", "process": "Steps of this sort occur in a precursor's half-cycle of atomic layer deposition. These molecules and this surface are one of many combinations that were calculated for comparison, and need not be a working process.", "equation": "N–H* + Ta(NtBu)(NEt₂)₃ → N–Ta(NtBu)(NEt₂)₂* + HNEt₂", "notation": "A star marks what is bound to the surface. NtBu is tert-butylimido and NEt₂ is diethylamido.", "surface": "θ-TaN(0001), with a full layer of NH in the places of the next N", "molecules": ["Ta(NtBu)(NEt₂)₃, (tert-butylimido)tris(diethylamido)tantalum (TBTDET)", "HNEt₂, diethylamine"], "series": [{"series": "on several surfaces: Ta(NtBu)(NEt₂)₃ binds at X–H and loses NEt₂ as HNEt₂", "what_changes": "the surface", "here": "θ-TaN(0001), with a full layer of NH in the places of the next N"}, {"series": "on θ-TaN(0001), with a full layer of NH in the places of the next N: Ta(NtBu)L₃ binds at N–H and loses L as HL", "what_changes": "the ligand L", "here": "NEt₂"}, {"series": "on θ-TaN(0001), with a full layer of NH in the places of the next N: Ta(NtBu)(NEt₂)₃ loses one NEt₂ after another, the first as it arrives from the gas", "what_changes": "the number of ligands already lost", "here": 0}], "method": {"slab": "The slab was cut from the bulk crystal, with 7 atomic layers, and Ta outermost on both sides. The lowest 3 are held at the bulk's places. The cell has r²SCAN+rVV10's own lattice constants. θ-TaN has the structure of WC, and isn't the usual hexagonal phase, ε. Barrier films are mostly cubic or amorphous. The full, ordered layer is an idealised ending. For this record DFT relaxed all but the 36 held atoms of the slab's 108 (Ta₄₈N₄₈H₁₂), in a periodic cell of 10.15 by 10.15 Å at 120° (0.89 nm²) that is 32.5 Å high.", "dft": "Plane-wave PAW DFT in our DFT code, with a cutoff of 510 eV (around which the plane waves fade out), a 3×3 mesh of k-points shifted from Γ by 0.5 and 0.5 of a step, Gaussian smearing of 0.2 eV and a dipole correction. Each gas is one molecule in a box, at the same cutoff. Structures were converged on r²SCAN+rVV10's own forces, to 0.03 eV/Å unless a doubt says otherwise, by our optimiser, in which a learned potential only chooses the next point. Each energy is then a single point with a search for lower electronic states, magnetic ones included. The values in rev-vdW-DF2 and RPBE are such single points on r²SCAN+rVV10's structures, and not those methods' own minima or saddles. RPBE has no dispersion term, so can put a state that dispersion binds, as it does a large adsorbed molecule, far too high.", "search": "Paths were searched with the potential PET-MAD (PET-MAD-S 1.6, learned from r²SCAN without spin), with D3(BJ) added. From 8 choices of reacting atoms it relaxed 336 poses with the bonds half made, tried to climb from 48 of them to saddles, and drove the bonds from 30 other starts, and found 18 paths, repeats included. The choices were of these sorts: at an NH bonded to three Ta, with that group's own hydrogen; at an NH bonded to three Ta, with the proton of a neighbour, an NH bonded to three Ta; at an NH bonded to three Ta, with that group's own hydrogen, from a start that also touches an NH bonded to three Ta. A second learned potential made 187 further searches for saddles and relaxed 200 poses of the adsorbed gas. A path, or another reaction altogether, may exist.", "warnings": "The optimiser's points go through the program's interface for dynamics, which can warn of a trajectory's energy whenever the search jumps to an unrelated structure. A real change of electronic state at a given structure shows against its single point, and is then listed as a doubt."}, "known_errors": ["This sort of step missed our check against measurements. Against 4 measured apparent activation energies, of silanes with silica's OH and of water with Al–CH₃, with zero-point terms added, r²SCAN+rVV10 was off by 0.27 eV on average (31% of their mean size), and too low in 2. On the same structures the error was 0.26 eV (30%) in HSE06-D3(BJ), 0.28 eV (33%) in rev-vdW-DF2, 0.48 eV (56%) in RPBE. Of 5 differences over 0.3 eV between those cases, r²SCAN+rVV10 had the right sign in 3, and was off by 0.45 eV (55%) on average. One reference was measured in supercritical CO₂, and one is our slope through two measured rates. No barrier of a metal precursor, or on a nitride, was checked. As a rough test of energies, one molecule's ligand exchanges in r²SCAN+rVV10 released this share of a whole cycle's measured heat, which includes the film's condensation: 72% for Al₂O₃.", "In 97 random steps of this kind, searched with one potential, a second search with twice the tries found a path more than 0.1 eV lower, or one with no barrier, in 16, where barriers averaged 0.9 eV. Three slower ones hadn't ended, and neither search can find a mechanism that wasn't among its routes.", "On our structures, mostly of non-metals, VASP's single points repeated 133 of r²SCAN+rVV10's barriers to 0.008 eV on average (1% of their mean size), and 159 reaction energies to 0.012 eV (1%). A finer k-mesh moved such values by under 0.01 eV on average (under 1%), and by 0.17 eV at most.", "Energies are electronic ones, extrapolated to no smearing, with no zero-point, thermal or entropy terms and no spin–orbit coupling. They hold for this slab and coverage, and the slab's size wasn't varied for this case."], "doubts": ["Some of these results are doubtful; see the notes after them."], "reacting_bonds": {"where_the_product's_search_began": "at an NH bonded to three Ta, with that group's own hydrogen", "bonds_to_form": ["H86–N141", "Ta109–N85"], "bonds_to_break": ["N85–H86"], "bonds_free_to_break_or_stay": ["Ta109–N141"]}, "outcome": "No path for this step was found, so the barrier is unknown. One search ended thus: “The search hadn't ended after 44 DFT calculations.” The product is the lowest that a separate search with the potential found, relaxed by DFT.", "values": [{"quantity": "barrier", "definition": "No path was found.", "eV": null}, {"quantity": "adsorption energy", "definition": "The energy of the adsorbed complex less that of the reactants apart. It's negative where the gas binds, before it reacts. Only places near the reacting sites were searched.", "eV": {"r²SCAN+rVV10": -1.48, "rev-vdW-DF2": -1.13, "RPBE": 1.25}, "agreement": "The slab's 2 methods with dispersion agree on the sign, and span 0.35 eV, or 24% of r²SCAN+rVV10's value. RPBE, without dispersion, has the opposite sign to r²SCAN+rVV10."}, {"quantity": "reaction energy", "definition": "The energy of the products apart less that of the reactants apart. It's negative where the step releases energy.", "eV": {"r²SCAN+rVV10": -1.42, "rev-vdW-DF2": -1.06, "RPBE": 1.18}, "agreement": "The slab's 2 methods with dispersion agree on the sign, and span 0.36 eV, or 25% of r²SCAN+rVV10's value. RPBE, without dispersion, has the opposite sign to r²SCAN+rVV10."}], "notes": ["In rev-vdW-DF2 the atoms' moments differ much from r²SCAN+rVV10's in the surface before the step, the adsorbed complex and the surface after the step.", "In RPBE the atoms' moments differ much from r²SCAN+rVV10's in the surface before the step, the adsorbed complex and the surface after the step."], "states": {"about": "All of these are r²SCAN+rVV10's, unless a key names another method. An atom's number is its place in the cell, and a bonded neighbour is any atom within about 1.3 times the sum of the covalent radii, which at a saddle can be a mere contact. Energies count from the surface before the step, with any arriving gas far away. Stiff vibrations are the harmonic ones above 1300 cm⁻¹, of the atoms around the reacting bonds alone. Atoms' moments are Hirshfeld's. Where a molecule has no bound empty level, its LUMO is a state of its box. The dipole is the whole cell's, and is positive where its positive end is on top.", "in_order": [{"state": "the surface before the step", "is": "a minimum", "lengths_Å": {"N85–H86": 1.01}, "stiff_vibrations_per_cm": [3526], "bonded_neighbours_Å": {"N85": "H86 1.01, Ta74 2.09, Ta77 2.09, Ta73 2.09", "H86": "N85 1.01"}, "bader_charges_e": {"N85": -1.43, "H86": 0.35}, "moments_muB": {"cell": 0.34, "N85": 0.02, "H86": 0.0}, "work_function_eV": 2.92, "cell's_moment_by_method_muB": {"r²SCAN+rVV10": 0.3, "rev-vdW-DF2": 0.0, "RPBE": 0.0}, "dipole_e_Å": 1.13}, {"state": "the arriving gas", "is": "a molecule of TaC₁₆H₃₉N₄", "lengths_Å": {"Ta109–N141": 2.0}, "bonded_neighbours_Å": {"Ta109": "N114 1.78, N126 1.98, N141 2.00, N156 2.02", "N141": "C142 1.46, C140 1.46, Ta109 2.00"}, "bader_charges_e": {"Ta109": 2.5, "N141": -1.25}, "homo_lumo_gap_eV": {"r²SCAN+rVV10": 4.31}}, {"state": "the adsorbed complex", "is": "a minimum off the path, the lowest that was found with the gas whole, which may lie at another site", "energy_eV": -1.48, "lengths_Å": {"Ta109–N141": 2.0, "H149–H98": 2.02, "C142–H94": 2.54}, "bonded_neighbours_Å": {"H94": "N93 1.01", "H98": "N97 1.01", "Ta109": "N114 1.78, N156 1.99, N141 2.00, N126 2.02", "N141": "C142 1.46, C140 1.46, Ta109 2.00", "C142": "H150 1.09, H149 1.10, N141 1.46, C143 1.52", "H149": "C142 1.10"}, "bader_charges_e": {"H94": 0.36, "H98": 0.37, "Ta109": 2.5, "N141": -1.25, "C142": 0.4, "H149": -0.01, "sum over the atoms from the gas": -0.01}, "moments_muB": {"cell": 0.43, "H94": 0.0, "H98": 0.0, "Ta109": 0.0, "N141": 0.0, "C142": 0.0, "H149": 0.0}, "work_function_eV": 2.73, "dipole_e_Å": 1.24}, {"state": "the surface after the step", "is": "a minimum", "lengths_Å": {"Ta109–N85": 2.01}, "bonded_neighbours_Å": {"N85": "Ta109 2.01, Ta73 2.12, Ta74 2.13, Ta77 2.13", "Ta109": "N114 1.79, N85 2.01, N156 2.02, N126 2.03"}, "bader_charges_e": {"N85": -1.62, "Ta109": 2.53}, "moments_muB": {"cell": 0.49, "N85": 0.01, "Ta109": 0.0}, "work_function_eV": 2.98, "cell's_moment_by_method_muB": {"r²SCAN+rVV10": 0.5, "rev-vdW-DF2": 0.0, "RPBE": 0.0}, "dipole_e_Å": 1.11}, {"state": "the leaving gas", "is": "a molecule of C₄H₁₁N", "lengths_Å": {"H86–N141": 1.02}, "bonded_neighbours_Å": {"H86": "N141 1.02", "N141": "H86 1.02, C142 1.46, C140 1.46"}, "bader_charges_e": {"H86": 0.33, "N141": -1.04}, "homo_lumo_gap_eV": {"r²SCAN+rVV10": 5.15}}]}, "structures": {"about": "Positions in Å of the reacting groups and the atoms that hold them, with the vacuum along +z. The slab is periodic in its plane, so two bonded atoms may be printed a cell apart. The minima and saddles are r²SCAN+rVV10's.", "the surface before the step": "Ta73 -2.54 4.39 14.64; Ta74 -2.54 7.33 14.64; Ta77 0.00 5.86 14.64; N85 -1.69 5.86 15.87; H86 -1.70 5.86 16.88", "the surface after the step": "Ta73 -2.53 4.41 14.67; Ta74 -2.53 7.32 14.65; Ta77 -0.01 5.86 14.64; N85 -1.69 5.87 15.96; Ta109 -1.69 5.94 17.97; C110 -0.61 9.70 19.16; C111 -0.02 8.30 19.37; C112 1.47 8.34 19.00; C113 -0.14 7.92 20.86; N114 -0.72 7.32 18.58; H115 -0.60 9.98 18.11; H116 -0.03 10.44 19.73; H117 -1.65 9.74 19.51; H118 2.02 9.01 19.67; H119 1.62 8.68 17.98; H120 1.91 7.34 19.09; H121 -1.19 7.87 21.15; H122 0.36 8.66 21.49; H123 0.31 6.94 21.03; C124 -5.01 8.20 19.21; C125 -3.77 7.45 19.69; N126 -3.45 6.25 18.92; C127 -4.50 5.24 19.02; C128 -5.03 4.96 20.42; H129 -5.88 7.55 19.14; H130 -4.85 8.65 18.23; H131 -5.26 9.00 19.91; H132 -3.89 7.20 20.75; H133 -2.91 8.12 19.62; H134 -4.11 4.29 18.63; H135 -5.36 5.49 18.37; H136 -4.21 4.79 21.12; H137 -5.66 4.07 20.41; H138 -5.63 5.79 20.81; C154 1.45 3.18 19.20; C155 0.58 4.41 19.43; N156 -0.74 4.36 18.80; C157 -1.51 3.17 19.15; C158 -1.76 3.02 20.64; H159 2.44 3.35 19.62; H160 1.57 2.97 18.13; H161 1.04 2.28 19.68; H162 1.09 5.29 19.04; H163 0.48 4.57 20.52; H164 -2.48 3.22 18.63; H165 -1.02 2.26 18.77; H166 -2.49 2.23 20.83; H167 -0.85 2.76 21.18; H168 -2.14 3.95 21.06"}, "notes_on_the_results": {"doubts": ["In the adsorbed complex the molecule comes within 2.2 Å of its periodic image, so the values are those of a crowded layer.", "The program warned of the electronic state or energy of the adsorbed complex (changed order, unconfirmed state).", "The program warned of the electronic state or energy of the surface after the step (unconfirmed state)."]}, "run_times": ["search for the step's paths with the learned potential PET-MAD and D3(BJ), 2 runs (168 atoms): 10,133 to 11,221 s each on 16 vCPUs (Intel Xeon).", "first guesses at the step's saddles with the learned potential PET-MAD and D3(BJ), 2 runs (168 atoms): 547 to 716 s each on 16 vCPUs (Intel Xeon).", "searches for saddles and their ends with a learned potential, and not DFT, 6 runs (168 atoms): 36 to 483 s each on one shared H100.", "turning groups about their bonds, with no energies, 2 runs: 4 to 6 s each on 4 vCPUs (AMD EPYC).", "relaxations with a learned potential, and not DFT, 3 runs (152 to 168 atoms): 32 to 71 s each on one shared H100.", "checks of the proposed structures with the learned potential PET-MAD and D3(BJ), 3 runs (168 atoms): 108 to 970 s each on 8 vCPUs (AMD EPYC, Intel Xeon).", "r²SCAN+rVV10 relaxation in our DFT code, with the learned potential PET-MAD choosing the steps (108 atoms): 271 s on 16 vCPUs (Intel Xeon).", "r²SCAN+rVV10 single point in our DFT code, with a search for lower electronic states (108 atoms): 10,271 s on 16 vCPUs (AMD EPYC).", "r²SCAN+rVV10 relaxation of a molecule in our DFT code, with the learned potential PET-MAD choosing the steps (60 atoms): 490 s on 16 vCPUs (AMD EPYC).", "r²SCAN+rVV10 single point of a molecule in our DFT code, with a search for lower electronic states (60 atoms): 112 s on 16 vCPUs (AMD EPYC).", "r²SCAN+rVV10 search for saddles and their ends in our DFT code, with the learned potential PET-MAD choosing the steps, 2 runs (168 atoms): 54,126 to 54,155 s each on 32 vCPUs (Intel Xeon).", "r²SCAN+rVV10 relaxation in our DFT code, with the learned potential PET-MAD choosing the steps, 12 runs (152 to 168 atoms): 3,905 to 13,145 s each on 32 vCPUs (AMD EPYC, Intel Xeon).", "r²SCAN+rVV10 single point in our DFT code, with a search for lower electronic states, 12 runs (152 to 168 atoms): 4,561 to 12,221 s each on 32 vCPUs (AMD EPYC, Intel Xeon).", "search for the lowest product with the learned potential PET-MAD and D3(BJ) (168 atoms): 1,272 s on 16 vCPUs (AMD EPYC).", "r²SCAN+rVV10 relaxation of a molecule in our DFT code, with the learned potential PET-MAD choosing the steps, 2 runs (16 atoms): 37 to 44 s each on 8 vCPUs (Intel Xeon).", "r²SCAN+rVV10 single point of a molecule in our DFT code, with a search for lower electronic states, 2 runs (16 atoms): 48 to 83 s each on 8 vCPUs (Intel Xeon).", "rev-vdW-DF2 single point of a molecule in our DFT code, with a search for lower electronic states (60 atoms): 48 s on 16 vCPUs (AMD EPYC).", "RPBE single point of a molecule in our DFT code, with a search for lower electronic states (60 atoms): 24 s on 16 vCPUs (AMD EPYC).", "rev-vdW-DF2 single point of a molecule in our DFT code, with a search for lower electronic states (16 atoms): 51 s on 8 vCPUs (Intel Xeon).", "RPBE single point of a molecule in our DFT code, with a search for lower electronic states (16 atoms): 28 s on 8 vCPUs (Intel Xeon).", "rev-vdW-DF2 single point in our DFT code, with a search for lower electronic states, 4 runs (108 to 168 atoms): 334 to 1,880 s each on 32 vCPUs (AMD EPYC, Intel Xeon).", "RPBE single point in our DFT code, with a search for lower electronic states, 4 runs (108 to 168 atoms): 395 to 622 s each on 32 vCPUs (AMD EPYC).", "r²SCAN+rVV10 force constants by finite differences in our DFT code, 3 runs (152 to 168 atoms): 5,941 to 12,354 s each on 32 vCPUs (AMD EPYC, Intel Xeon).", "r²SCAN+rVV10 force constants by finite differences in our DFT code, 2 runs (60 to 108 atoms): 1,272 to 4,138 s each on 16 vCPUs (Intel Xeon).", "r²SCAN+rVV10 force constants by finite differences in our DFT code (16 atoms): 731 s on 8 vCPUs (Intel Xeon)."]}